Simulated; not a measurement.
{"formula": "Ac2Zr2O7", "space_group": "Fd-3m", "property": "orbital make-up of the electronic states", "method": {"name": "r²SCAN, with Löwdin's projections of the states", "program": "our DFT code", "known_error": "In our tests on 61 crystals, our DFT code and VASP agreed within 0.05 eV on a centre and 1 point on a share nine times in ten, but another choice of orbitals often changes a share by 10 to 60% of itself, and typically moves a centre by 0.1 eV, or by 0.3 for an early metal's d and 0.7 for a metal's p."}, "notes": ["Our DFT code projects the states on free atoms' orbitals, made orthogonal by Löwdin's method, and our own script averages over energy, so counts and shares are approximate.", "A shell's centre is the mean energy of the middle 80% of its filled states, over all its element's atoms, and its marks are the means around their 10% and 90% points. Its count includes its share of the bonds, so a formally empty shell has one too.", "What a shell has below the lowest energy that is counted, as in the 2s bands of N, O and F, is left out, so its count can be short.", "Energies are from the valence-band top, and states are counted down to −12 eV. A shell may have gaps between its marks, so its centre is a mean and needn't be a level. Weight in a distant band can pull a mark far out, and the centre too.", "The shares of the highest filled and the lowest empty state are means over any states that are degenerate with them. Those within 0.3 eV can differ, since a flatter band nearby can outweigh that state.", "The rest of the states lies in shells that aren't named, such as most elements' outer s, or in no orbital, as between the atoms. At the lowest empty state it is so large that the named shells are a poor description. Most metals' empty p shells aren't projected on, so their neighbours' counts and shares take in part of that weight.", "The d shell of Ac is wide enough to take in part of the neighbours' states, so its weight in the filled states can be too high.", "The f shell of Ac is empty in the free atom, so its count is mixed in from other states, and its weight in the filled states depends much on the projection.", "The values leave out spin–orbit coupling.", "The remaining notes are on the crystal's structure and ground state.", "The gap in r²SCAN is typically 20 to 30% too narrow, by our tests.", "With spin–orbit coupling a gap in r²SCAN is usually too narrow, so it needn't be nearer the real one than the gap without."], "values": {"filled_shells": {"Ac 6d": {"electrons_per_atom": 1.0, "centre_eV": -2.15, "lower_mark_eV": -3.5, "upper_mark_eV": -0.7}, "Ac 5f": {"electrons_per_atom": 0.4, "centre_eV": -1.52, "lower_mark_eV": -4.5, "upper_mark_eV": -0.4}, "Zr 4d": {"electrons_per_atom": 1.7, "centre_eV": -2.48, "lower_mark_eV": -3.3, "upper_mark_eV": -1.0}, "O 2p": {"electrons_per_atom": 4.9, "centre_eV": -1.53, "lower_mark_eV": -3.0, "upper_mark_eV": -0.3}}, "shares_within_0.3_eV_of_the_valence_band_top_percent": {"O 2p": 94, "Ac 5f": 1, "Ac 6d": 1, "Zr 4d": 1, "the rest": 3}, "shares_within_0.3_eV_of_the_conduction_band_bottom_percent": {"Zr 4d": 55, "O 2p": 16, "Ac 5f": 1, "Ac 6d": 1, "the rest": 27}, "shares_of_the_highest_filled_state_percent": {"O 2p": 96, "Ac 5f": 1, "the rest": 4}, "shares_of_the_lowest_empty_state_percent": {"Zr 4d": 47, "O 2p": 13, "the rest": 41}}, "structure": {"origin_choice": 2, "cell": {"a": 11.01}, "sites": [["Ac", "16c", 0, 0, 0], ["Zr", "16d", 0.5, 0.5, 0.5], ["O", "8a", 0.125, 0.125, 0.125], ["O", "48f", 0.4228, 0.125, 0.125]], "relaxed_in": "r²SCAN", "starting_structure": "a calculated one from the Alexandria database"}, "ground_state": {"method": "r²SCAN", "program": "our DFT code", "energy_above_hull_meV_per_atom": 0, "magnetic_order": "none"}, "run_times": {"this_property": ["Our DFT code, r²SCAN single point with density of states (22 atoms, 4×4×4 k-mesh, 9×9×9 k-mesh for the density of states): 40 s on 16 vCPUs (Intel Xeon)."]}}